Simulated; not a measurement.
{"formula": "Sr3NiInO6", "space_group": "C2/c", "property": "orbital make-up of the electronic states", "method": {"name": "r²SCAN+U (U = 2.4 eV on Ni), with Löwdin's projections of the states", "program": "our DFT code", "known_error": "In our tests on eleven compounds of Cr to Ni, VASP's U, which acts on other orbitals than our DFT code's, gave the d states 1 to 9 points more of the valence edge, in one made the lowest empty state another band's, and moved the d states' centre up by up to 0.4 eV and the anion's p down by up to 0.6 in the five where those were compared, while another choice of orbitals often changes a share by 10 to 60% of itself."}, "notes": ["Our DFT code projects the states on free atoms' orbitals, made orthogonal by Löwdin's method, and our own script averages over energy, so counts and shares are approximate.", "A shell's centre is the mean energy of the middle 80% of its filled states, over all its element's atoms, and its marks are the means around their 10% and 90% points. Its count includes its share of the bonds, so a formally empty shell has one too.", "What a shell has below the lowest energy that is counted, as in the 2s bands of N, O and F, is left out, so its count can be short.", "Energies are from the valence-band top, and states are counted down to −12 eV, or −17 for In 5s. A shell may have gaps between its marks, so its centre is a mean and needn't be a level. Weight in a distant band can pull a mark far out, and the centre too.", "The U lowers the filled states of the shell that it acts on and raises the empty ones, so these figures depend on its size.", "The shares of the highest filled and the lowest empty state are means over any states that are degenerate with them. Those within 0.3 eV can differ, since a flatter band nearby can outweigh that state.", "The rest of the states lies in shells that aren't named, such as most elements' outer s, or in no orbital, as between the atoms. Most metals' empty p shells aren't projected on, so their neighbours' counts and shares take in part of that weight.", "The empty d shell of Sr is projected on for the shares, and not for the counts.", "The d shell of Sr is wide enough to take in part of the neighbours' states, so its weight in the filled states can be too high.", "These states are calculated without spin–orbit coupling, which would split In 5p.", "The remaining notes are on the crystal's structure and ground state.", "In our tests on oxides, the gap in r²SCAN with a U missed measured ones by 0.5 eV on average, and was about as often too wide as too narrow.", "r²SCAN+U can choose the wrong magnetic order, or give one to a crystal that really has none.", "With a U, an order of the d orbitals can distort a crystal far more than it really does."], "caution": "The crystal's structure or ground state is in some doubt; see the notes after the results.", "values": {"filled_shells": {"Ni 3d": {"electrons_per_atom": 8.1, "centre_eV": -3.47, "lower_mark_eV": -5.1, "upper_mark_eV": -1.3}, "In 5s": {"electrons_per_atom": 0.6, "centre_eV": -5.21, "lower_mark_eV": -5.9, "upper_mark_eV": -2.8}, "In 5p": {"electrons_per_atom": 0.7, "centre_eV": -3.18, "lower_mark_eV": -4.6, "upper_mark_eV": -1.9}, "O 2p": {"electrons_per_atom": 5.2, "centre_eV": -2.26, "lower_mark_eV": -4.5, "upper_mark_eV": -1.0}}, "shares_within_0.3_eV_of_the_valence_band_top_percent": {"O 2p": 72, "Ni 3d": 21, "Sr 4d": 4, "the rest": 3}, "shares_within_0.3_eV_of_the_conduction_band_bottom_percent": {"O 2p": 53, "Ni 3d": 38, "Sr 4d": 4, "the rest": 5}, "shares_of_the_highest_filled_state_percent": {"O 2p": 74, "Ni 3d": 20, "Sr 4d": 2, "the rest": 3}, "shares_of_the_lowest_empty_state_percent": {"O 2p": 52, "Ni 3d": 40, "Sr 4d": 3, "In 5p": 1, "the rest": 5}, "other_spins_edge_below_the_valence_band_top_eV": 0.73, "other_spins_edge_above_the_conduction_band_bottom_eV": 1.57, "top_and_bottom_have_opposite_spins": false}, "structure": {"cell": {"a": 9.063, "b": 9.616, "c": 6.85, "beta": 92.45}, "sites": [["Sr", "4e", 0, 0.1192, 0.25], ["Sr", "8f", 0.1864, 0.4333, 0.3794], ["Ni", "4c", 0.25, 0.25, 0], ["In", "4e", 0, 0.7446, 0.25], ["O", "8f", 0.0696, 0.3469, 0.0452], ["O", "8f", 0.1258, 0.0929, 0.9135], ["O", "8f", 0.2221, 0.3214, 0.7048]], "relaxed_in": "r²SCAN+U (U = 2.4 eV on Ni)", "starting_structure": "a calculated one from the Materials Project"}, "ground_state": {"method": "r²SCAN+U", "program": "our DFT code", "energy_above_hull_meV_per_atom": 0, "magnetic_order": "ferromagnetic", "kind_of_order_is_decided_in_this_method": false}, "notes_on_the_results": {"notes": ["The remaining notes are on the crystal's structure and ground state.", "The crystal's relaxation began in space group R-3c with 22 atoms in the primitive cell, and didn't keep that symmetry.", "The magnetic order is undecided, since the lowest states are too close to rank with confidence.", "The gap depends on the order: in r²SCAN+U and on the same k-points, another state, with opposed spins and no net moment, has a gap that is 0.09 eV wider.", "The electrons with a U may settle in several states, and this is the lowest that a search found in this cell."]}, "run_times": {"this_property": ["Our DFT code, r²SCAN+U single point with density of states, 2 runs (88 atoms, 60 k-points, 144-point k-mesh for the density of states, spin-polarised): 15 to 20 min each on 32 vCPUs.", "Of these, the runs added for the analysis of the shells (methods run: r²SCAN+U) used 8.0 vCPU-hours.", "Of these, the runs added for the analysis of the band edges (methods run: r²SCAN+U) used 10 vCPU-hours.", "A calculation may also rest on runs that weren't added for it."]}}